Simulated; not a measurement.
{"formula": "DyFeGe2", "space_group": "P2_1/m", "property": "magnetic moments under pressure", "method": {"name": "r²SCAN, from cells of slightly less and more volume with the shape and atoms relaxed, at 0 K", "program": "our DFT code", "known_error": "In our tests of r²SCAN on three strongly magnetic metals, the net moment's fall with pressure was within 12% of the measured one in two of them, but three times too small in YFe₂, and in 29 crystals whose d ln m/d ln V was 1 or more, another meta-GGA found no magnetic order in half, and typically differed by a factor of two in the rest; none of those tests used our PAW files with 4f in the core."}, "notes": ["The remaining notes are on the crystal's structure and ground state.", "Dy is calculated as trivalent, with its 4f electrons held in the core, so their moment and levels are left out. Its PAW file is pslibrary's, regenerated with an added f projector that was set by agreement with VASP.", "r²SCAN puts the magnetic metals Cr, Fe and Co too low in energy beside many of their compounds, so one that has been made can seem unstable, most of all where that element is among its competing phases.", "r²SCAN can give a metal moments that are too large, or that the real one lacks, and can choose the wrong order."], "caution": "The crystal's structure or ground state is in some doubt; see the notes after the results.", "structure": {"cell": {"a": 4.31, "b": 4.183, "c": 8.274, "beta": 103.54}, "sites": [["Dy", "2e", 0.14, 0.25, 0.2156], ["Fe", "2e", 0.3706, 0.25, 0.6231], ["Ge", "2e", 0.4193, 0.25, 0.9057], ["Ge", "2e", 0.8002, 0.25, 0.4996]], "relaxed_in": "r²SCAN", "starting_structure": "a calculated one from the Materials Project"}, "values": {"log_moment_slope_with_log_volume": 1.89, "hydrostatic_bulk_modulus_GPa": 94.1}, "ground_state": {"method": "r²SCAN", "program": "our DFT code", "energy_above_hull_meV_per_atom": 83, "magnetic_order_without_4f_moments": "antiferromagnetic"}, "notes_on_the_results": {"notes": ["With 2% less and more volume (steps of 0.02 in ln V), and the shape and atoms relaxed, in the same magnetic order, the pressure changes by +1.98 and −1.79 GPa, which is a bulk modulus of 94.1 GPa. Each 1% of volume changes a by 0.33%, b by 0.31% and c by 0.31%, and the angles too.", "The integral of the spin density's size, which is 0.55 μB per atom, changes by −3.79% when squeezed and by +3.79% when stretched, so d ln m/d ln V is 1.89.", "The remaining notes are on the crystal's structure and ground state.", "The crystal's relaxation began in space group Cmcm with 8 atoms in the primitive cell, and didn't keep that symmetry.", "Against the structure on which the magnetic orders were first compared, the lowest one's relaxation strains the crystal by up to 3.1% and shifts atoms by up to 0.25 Å."]}, "run_times": {"this_property": ["Our DFT code, r²SCAN relaxation in a fixed cell, 9 runs (16 atoms, 300 k-points, spin-polarised): from 50 s (2 steps) to 2.0 min (5 steps) on 16 vCPUs (AMD EPYC), summing to 12 min."]}}